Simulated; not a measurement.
{"formula": "NbP3O9", "space_group": "Cc", "property": "magnetic ground state among collinear orders", "method": {"name": "r²SCAN", "program": "dft", "known_error": "On insulators without a U in our tests, it told rightly whether a magnet has a net moment or is an antiferromagnet in 124 of 135, missed measured ordered moments by 0.4 μB on average, and gave an order to 9 of 22 that really have none. Its competing phases and elements may have used any of our builds. Put on one zero, their energies agreed within 0.13 meV per atom in nine of ten, but about one magnetic run in fifty ended in another state."}, "notes": ["The moments are spins alone, and a site's is that within a sphere whose radius is about 0.4 of its atom's shortest bond. That holds only a third to three quarters of a 4d or 5d ion's spin."], "caution": "Some of these results are doubtful; see the notes after them.", "structure": {"cell": {"a": 13.776, "b": 6.635, "c": 9.736, "beta": 127.55}, "sites": [["Nb", "4a", 0, 0.2377, 0], ["P", "4a", 0.1443, 0.4126, 0.8256], ["P", "4a", 0.2569, 0.0681, 0.7661], ["P", "4a", 0.3553, 0.3983, 0.6715], ["O", "4a", 0.045, 0.339, 0.8303], ["O", "4a", 0.1085, 0.479, 0.1658], ["O", "4a", 0.1398, 0.0159, 0.1109], ["O", "4a", 0.2347, 0.2325, 0.863], ["O", "4a", 0.2323, 0.4437, 0.4853], ["O", "4a", 0.3239, 0.1809, 0.7022], ["O", "4a", 0.346, 0.0771, 0.4025], ["O", "4a", 0.3697, 0.462, 0.3032], ["O", "4a", 0.461, 0.3802, 0.668]], "relaxed_in": "r²SCAN", "starting_structure": "a calculated one from the Alexandria database"}, "values": {"magnetic_order": "ferromagnetic", "kind_of_order_is_decided_in_this_method": false, "net_moment_μB_per_formula_unit": 2.0, "magnetisation_T": 0.13, "site_moments_μB": {"Nb": 1.03}, "list_of_orders": [{"order": "parallel spins", "energy_meV_per_magnetic_atom": 0}, {"order": "spins opposed in none of the Nb–Nb pairs at 5.50 Å and half at 5.80 Å", "energy_meV_per_magnetic_atom": 0.5}, {"order": "spins opposed in none of the Nb–Nb pairs at 5.50 Å and all at 5.80 Å", "energy_meV_per_magnetic_atom": 0.7}, {"order": "spins opposed in half of the Nb–Nb pairs at 5.50 Å and all at 5.80 Å", "energy_meV_per_magnetic_atom": 1.1}, {"order": "spins opposed in all of the Nb–Nb pairs at 5.50 Å and none at 5.80 Å", "energy_meV_per_magnetic_atom": 2.1}]}, "ground_state": {"method": "r²SCAN", "program": "dft", "energy_above_hull_meV_per_atom": 76}, "notes_on_the_results": {"notes": ["By their coarse meshes of k-points, the list's energies can be several meV off.", "The magnetic order is undecided, since the lowest states are too close to rank with confidence. One of them has opposed spins and no net moment, and the values are for another.", "This is the lowest state found from ten collinear starts. The list's distances and energies, per Nb, are from rougher runs with fewer k-points, on the structure relaxed from parallel spins. With the full k-points, and relaxed only where that promised a gain, the best other state lies 0.5 meV per Nb higher. The gap depends on the order: in r²SCAN and on the same k-points, another state, with opposed spins and no net moment, has a gap that is 0.08 eV wider. In the rougher runs, an opposed order at +2.5 meV per Nb has a gap in r²SCAN that is 0.14 eV wider than parallel spins'. The list leaves out further states, from +1.4 up.", "Without a U, the gap in r²SCAN of a compound with moments on an open d shell can be several times too narrow."]}}